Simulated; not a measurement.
{"series": "Crystals of Sn with 2 ligands bound by 1 C, 2 ligands bound by 1 S", "what_changes": "the ligands, or the crystal's form", "about": "These values are gathered from the members' own records, and the series may have further members that aren't given here. A pair of members is compared in the methods that have both. The methods disagree on it if two put it in opposite orders, each by more than any stated margin, and it's otherwise too close to tell if one is within that margin. Signs are counted likewise. A percentage is null where the mean size is within the margin. Agreement between methods doesn't show that they're right.", "quantities": [{"quantity": "the static energy of sublimation, in kJ/mol", "methods_and_checks": ["Plane-wave PAW DFT in VASP 6.6.1, at 520 eV, without spin–orbit coupling. rev-vdW-DF2 relaxed the crystal, with its cell and in its starting symmetry unless a mode at Γ proved clearly unstable, and the free molecule. r²SCAN-D4, r²SCAN+rVV10 and, in all but the dearest crystals, PBE0-D4 are single points on those structures. The compound is taken to stay this crystal and to evaporate whole: melting, other crystal forms, the loss of a ligand and decomposition weren't calculated, so a value doesn't show that it can be sublimed. In a check against measurements, rev-vdW-DF2 met our marks for enthalpies and temperatures, but missed our mark for changes between like compounds. They're mostly halides, carbonyls, cyclopentadienyls and β-diketonates, with no amide or alkoxide. Some vibrations, single points and gases' shapes were redone after its first scores. On 69 measured crystals the enthalpy's mean error was 13% in rev-vdW-DF2, 13% in r²SCAN-D4, 19% in r²SCAN+rVV10 and 11% in PBE0-D4, with biases of +8%, +3%, +17% and +3%. Part of that is the measurements', as two of one compound differ by 13% on average, in the 39 that have several. In rev-vdW-DF2 the change between 92 like pairs was off by 14 kJ/mol (81% of its mean size), with the right sign in 40 of the 53 changes of 10 kJ/mol or more. On 29, the kelvins at which a measured pressure is reached were off by 8%, 12%, 8% and 12%, in that order of methods, and the pressures by a mean 1.0, 1.6, 1.0 and 1.7 powers of ten. For the 16 metal-organics, hypothetical packings included, log10 of the calculated pressure over the measured one averaged +1.2, +1.9, +0.1 and +2.4, and 9 M(acac)3's entropies of sublimation were 12 to 20% too high, which r²SCAN+rVV10's high enthalpies offset. Hypothetical packings were off by 24% in 25 enthalpies and 15% in 6 temperatures, in rev-vdW-DF2. The worst temperature, ZrBr4's, was off by -44%."], "members": [{"member": "Sn(S2CNEt2)2(Me)2 (S2CNEt2 is CCN(CC)C(=S)[S-]; Me is [CH3-]) in C2/c, COD 2202074", "rev-vdW-DF2": 150.3, "r²SCAN-D4": 131.1, "r²SCAN+rVV10": 148.6, "PBE0-D4": 132.9}, {"member": "Sn(C8H14NS2)2(Me)2 (C8H14NS2 is CN(C(=S)[S-])C1CCCCC1; Me is [CH3-]) in Pnma, COD 2202257", "rev-vdW-DF2": 190.9, "r²SCAN-D4": 167.1, "r²SCAN+rVV10": 191.7, "PBE0-D4": 163.4}, {"member": "Sn(C5H10NS2)2(tBu)2 (C5H10NS2 is CC(C)N(C)C(=S)[S-]; tBu is C[C-](C)C) in P2/c, COD 2225427", "rev-vdW-DF2": 171.6, "r²SCAN-D4": 150.1, "r²SCAN+rVV10": 174.5, "PBE0-D4": 142.7}, {"member": "Sn(C6H10NS2)2(C4H9)2 (C6H10NS2 is S=C([S-])N1CCCCC1; C4H9 is [CH2-]CCC) in C2/c, COD 7055128", "rev-vdW-DF2": 186.4, "r²SCAN-D4": 165.0, "r²SCAN+rVV10": 185.7, "PBE0-D4": 163.8}, {"member": "Sn(C6H12NS2)2(C4H9)2 (C6H12NS2 is CCCCN(C)C(=S)[S-]; C4H9 is [CH2-]CCC) in C2/c, COD 4001714", "rev-vdW-DF2": 195.5, "r²SCAN-D4": 167.8, "r²SCAN+rVV10": 191.7, "PBE0-D4": 167.9}, {"member": "Sn(C9H16NS2)2(C4H9)2 (C9H16NS2 is CCN(C(=S)[S-])C1CCCCC1; C4H9 is [CH2-]CCC) in P-1, COD 2227151", "rev-vdW-DF2": 215.7, "r²SCAN-D4": 185.2, "r²SCAN+rVV10": 214.5, "PBE0-D4": 179.2}, {"member": "Sn(C8H16NS2)2(C6H5)2 (C8H16NS2 is CCCCCCN(C)C(=S)[S-]; C6H5 is [c-]1ccccc1) in C2/c, COD 4001713", "rev-vdW-DF2": 231.6, "r²SCAN-D4": 206.5, "r²SCAN+rVV10": 234.0, "PBE0-D4": 205.8}], "agreement": {"margin": 2.0, "all methods": {"on_each_member's_sign": {"agree": 7, "disagree": 0}, "on_each_pair's_order": {"agree": 19, "disagree": 0, "too_close_to_tell": 2}}, "r²SCAN-D4 against rev-vdW-DF2": {"on_each_member's_sign": {"agree": 7, "disagree": 0}, "on_each_pair's_order": {"agree": 20, "disagree": 0, "too_close_to_tell": 1}, "mean_difference": -24.2, "mean_absolute_difference_as_percent_of_the_mean_size": 12.6, "mean_absolute_difference_in_changes_between_members_as_percent_of_their_mean_size": 14.7}, "r²SCAN+rVV10 against rev-vdW-DF2": {"on_each_member's_sign": {"agree": 7, "disagree": 0}, "on_each_pair's_order": {"agree": 20, "disagree": 0, "too_close_to_tell": 1}, "mean_difference": -0.186, "mean_absolute_difference_as_percent_of_the_mean_size": 1.0, "mean_absolute_difference_in_changes_between_members_as_percent_of_their_mean_size": 8.9}, "PBE0-D4 against rev-vdW-DF2": {"on_each_member's_sign": {"agree": 7, "disagree": 0}, "on_each_pair's_order": {"agree": 20, "disagree": 0, "too_close_to_tell": 1}, "mean_difference": -26.6, "mean_absolute_difference_as_percent_of_the_mean_size": 13.9, "mean_absolute_difference_in_changes_between_members_as_percent_of_their_mean_size": 21.0}}}, {"quantity": "the temperature at which the crystal's vapour pressure is 133 Pa, in K", "methods_and_checks": ["Plane-wave PAW DFT in VASP 6.6.1, at 520 eV, without spin–orbit coupling. rev-vdW-DF2 relaxed the crystal, with its cell and in its starting symmetry unless a mode at Γ proved clearly unstable, and the free molecule. r²SCAN-D4, r²SCAN+rVV10 and, in all but the dearest crystals, PBE0-D4 are single points on those structures. The compound is taken to stay this crystal and to evaporate whole: melting, other crystal forms, the loss of a ligand and decomposition weren't calculated, so a value doesn't show that it can be sublimed. Every method shares rev-vdW-DF2's harmonic vibrations. The crystal has no thermal expansion or disorder, which overstates the entropy of sublimation and the pressure. The gas is ideal, with one conformer and any mirror image. Above its melting point the real pressure is the liquid's, which is lower. In a check against measurements, rev-vdW-DF2 met our marks for enthalpies and temperatures, but missed our mark for changes between like compounds. They're mostly halides, carbonyls, cyclopentadienyls and β-diketonates, with no amide or alkoxide. Some vibrations, single points and gases' shapes were redone after its first scores. On 69 measured crystals the enthalpy's mean error was 13% in rev-vdW-DF2, 13% in r²SCAN-D4, 19% in r²SCAN+rVV10 and 11% in PBE0-D4, with biases of +8%, +3%, +17% and +3%. Part of that is the measurements', as two of one compound differ by 13% on average, in the 39 that have several. In rev-vdW-DF2 the change between 92 like pairs was off by 14 kJ/mol (81% of its mean size), with the right sign in 40 of the 53 changes of 10 kJ/mol or more. On 29, the kelvins at which a measured pressure is reached were off by 8%, 12%, 8% and 12%, in that order of methods, and the pressures by a mean 1.0, 1.6, 1.0 and 1.7 powers of ten. For the 16 metal-organics, hypothetical packings included, log10 of the calculated pressure over the measured one averaged +1.2, +1.9, +0.1 and +2.4, and 9 M(acac)3's entropies of sublimation were 12 to 20% too high, which r²SCAN+rVV10's high enthalpies offset. Hypothetical packings were off by 24% in 25 enthalpies and 15% in 6 temperatures, in rev-vdW-DF2. The worst temperature, ZrBr4's, was off by -44%."], "members": [{"member": "Sn(S2CNEt2)2(Me)2 (S2CNEt2 is CCN(CC)C(=S)[S-]; Me is [CH3-]) in C2/c, COD 2202074", "rev-vdW-DF2": 478.0, "r²SCAN-D4": 415.0, "r²SCAN+rVV10": 473.0, "PBE0-D4": 421.0}, {"member": "Sn(C6H12NS2)2(C4H9)2 (C6H12NS2 is CCCCN(C)C(=S)[S-]; C4H9 is [CH2-]CCC) in C2/c, COD 4001714", "rev-vdW-DF2": 539.0, "r²SCAN-D4": 460.0, "r²SCAN+rVV10": 528.0, "PBE0-D4": 460.0}], "agreement": {"margin": 5.0, "all methods": {"on_each_member's_sign": {"agree": 2, "disagree": 0}, "on_each_pair's_order": {"agree": 1, "disagree": 0}}, "r²SCAN-D4 against rev-vdW-DF2": {"on_each_member's_sign": {"agree": 2, "disagree": 0}, "on_each_pair's_order": {"agree": 1, "disagree": 0}, "mean_difference": -71.0, "mean_absolute_difference_as_percent_of_the_mean_size": 14.0, "mean_absolute_difference_in_changes_between_members_as_percent_of_their_mean_size": 26.2}, "r²SCAN+rVV10 against rev-vdW-DF2": {"on_each_member's_sign": {"agree": 2, "disagree": 0}, "on_each_pair's_order": {"agree": 1, "disagree": 0}, "mean_difference": -8.0, "mean_absolute_difference_as_percent_of_the_mean_size": 1.6, "mean_absolute_difference_in_changes_between_members_as_percent_of_their_mean_size": 9.8}, "PBE0-D4 against rev-vdW-DF2": {"on_each_member's_sign": {"agree": 2, "disagree": 0}, "on_each_pair's_order": {"agree": 1, "disagree": 0}, "mean_difference": -68.0, "mean_absolute_difference_as_percent_of_the_mean_size": 13.4, "mean_absolute_difference_in_changes_between_members_as_percent_of_their_mean_size": 36.1}}}]}